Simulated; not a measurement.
{"formula": "PbCe2Br8", "space_group": "C2/m", "property": "relaxed structure and formation energy", "method": {"name": "r²SCAN+rVV10", "program": "dft", "known_error": "On layered crystals in our tests, it missed measured formation enthalpies by 0.08 eV per atom and volumes by 1.9% on average. Its competing phases and elements may have used any of our builds. Put on one zero, their energies agreed within 0.13 meV per atom in nine of ten, but about one magnetic run in fifty ended in another state."}, "notes": ["The values with spin–orbit coupling rest on a further run, with no atom moved and the spins started along c. All the others leave it out. In our tests on four compounds of Pb, formation energies lay 0.12 eV per atom below measured enthalpies on average without the coupling, and 0.03 below with it.", "The hull is built from a list of measured and predicted phases of these elements, in the same method. Most of those were relaxed by a learned potential and then loosely by DFT, which in a few left the potential's cell as it was.", "Without spin–orbit coupling, which lowers free atoms of Tl, Pb, Bi and Po, the cohesive energy is too high.", "A label such as Br1 counts that element's sites, in the structure's order.", "The formation energy is relative to fcc Pb, fcc Ce and solid Br₂.", "Our list of phases has no other structure of this formula, so none was compared.", "r²SCAN leaves the 4f electron of trivalent Ce at the Fermi level, which can make an insulator a metal. A partly filled 4f shell has several states in r²SCAN, and a calculation can end in one that is up to 0.1 eV per atom above the lowest.", "Its gap is called direct or indirect in the zone of the magnetic cell, which is twice as large as the crystal's primitive cell and folds its bands.", "r²SCAN+rVV10 can choose the wrong magnetic order, or give one to a crystal that really has none.", "The moment on Ce is the spin alone, without the orbital moment, which opposes the spin and is usually larger."], "caution": "Some of these results are doubtful; see the notes after them.", "structure": {"cell": {"a": 21.69, "b": 4.237, "c": 7.74, "beta": 90.38}, "sites": [["Pb", "2a", 0, 0, 0], ["Ce", "4i", 0.3388, 0, 0.6675], ["Br", "4i", 0.1097, 0, 0.548], ["Br", "4i", 0.1405, 0, 0.044], ["Br", "4i", 0.2638, 0, 0.3144], ["Br", "4i", 0.4804, 0, 0.7331]], "relaxed_in": "r²SCAN+rVV10", "before_relaxation": {"source": "a calculated one from the Alexandria database", "space_group": "C2/m", "cell": {"a": 22.508, "b": 4.237, "c": 8.553, "beta": 96.04}, "sites": [["Pb", "2a", 0, 0, 0], ["Ce", "4i", 0.3402, 0, 0.6634], ["Br", "4i", 0.1129, 0, 0.5246], ["Br", "4i", 0.1368, 0, 0.069], ["Br", "4i", 0.2595, 0, 0.3327], ["Br", "4i", 0.4811, 0, 0.747]]}}, "values": {"formation_energy_eV_per_atom": -1.837, "energy_above_hull_meV_per_atom": 39, "cohesive_energy_eV_per_atom": 3.99, "band_gap_eV": 1.05, "gap_is_direct": true, "least_direct_gap_eV": 1.05, "density_g_per_cm3": 5.26, "volume_Å3_per_atom": 32.33, "magnetic_order": "antiferromagnetic", "kind_of_order_is_decided_in_this_method": false, "net_moment_μB_per_formula_unit": 0.0, "formation_energy_with_spin_orbit_eV_per_atom": -1.808, "band_gap_with_spin_orbit_eV": 0.97, "dimensions_of_bonding": 2, "is_polar": false, "nearest_neighbours_Å": {"Ce–Br": 2.92, "Pb–Br": 2.99}, "neighbours": {"Pb": "6 Br (4 at 2.99 and 2 at 3.06 Å) [PbBr₆ octahedron, angles 78 to 102°]", "Ce": "8 Br at 2.92 to 3.17 Å", "Br1": "2 Ce at 2.92 Å (93° apart)", "Br2": "1 Pb at 3.06 Å and 2 Ce at 3.11 Å", "Br3": "3 Ce (2 at 3.08 and 1 at 3.17 Å)", "Br4": "2 Pb at 2.99 Å and 1 Ce at 3.11 Å"}, "lowest_mixture_of_other_formulas": [{"formula": "CeBr3", "space_group": "P6_3/m", "share_of_atoms": 0.727, "formation_energy_eV_per_atom": -2.185, "structure_is_from": "the Materials Project"}, {"formula": "PbBr2", "space_group": "Pnma", "share_of_atoms": 0.273, "formation_energy_eV_per_atom": -1.055, "structure_is_from": "the Materials Project"}], "energy_above_that_mixture_meV_per_atom": 39}, "notes_on_the_results": {"notes": ["DFT reaches this structure both by itself and after a learned potential has taken the relaxation's first steps. No distortion of lower symmetry was looked for, except any that an order of spins or orbitals brings, so the crystal may be unstable against one.", "Through its 6 Br, Pb shares edges with 2 Pb and 4 Ce. Through its 8 Br, Ce shares faces with 2 Ce, and edges with 2 Pb and 2 Ce.", "The strongest bonds, judged by their lengths, form layers, and the shortest contact between those is Br–Br at 3.71 Å.", "The magnetic order is undecided, since the states that were compared may fill their orbitals differently.", "In its magnetic order, a distortion shifts atoms by up to 0.01 Å, which is averaged out in the structure that is given.", "Beside the open 4f shell of trivalent Ce, the gap in r²SCAN+rVV10 usually opens at the 4f levels, and one of this size was typically a third of HSE06's in our tests."]}, "run_times": {"relaxation_and_ground_state": ["The learned potential PET-MAD, first guess at the structure, which DFT may not use (11 atoms): 13 s on 4 vCPUs (Intel Xeon).", "r²SCAN+rVV10 single point, 5 runs (11 atoms, spin-polarised): from 1.8 min to 4.5 min (both of those: 36 k-points, light settings) on 4 vCPUs (Intel Xeon), summing to 15 min.", "r²SCAN+rVV10 single point, 14 runs (spin-polarised): from 18 s (11 atoms, 48 k-points, light settings) to 7.5 min (11 atoms, 160 k-points) on 16 vCPUs, summing to 26 min.", "r²SCAN+rVV10 relaxation, 4 runs (11 atoms, spin-polarised): from 86 s (36 k-points, 2 steps) to 3.6 min (60 k-points, 11 steps) on 16 vCPUs (Intel Xeon), summing to 11 min.", "r²SCAN+rVV10 single point (11 atoms, 36 k-points, light settings): 12 s on 4 vCPUs (Intel Xeon).", "r²SCAN+rVV10 single point, 4 runs (22 atoms, spin-polarised, light settings): from 11 s (24 k-points) to 58 s (40 k-points) on 16 vCPUs, summing to 2.3 min.", "r²SCAN+rVV10 relaxation, 2 runs (22 atoms, spin-polarised): 26 s (18 k-points, 6 steps) and 38 s (64 k-points, 2 steps) on 16 vCPUs.", "r²SCAN+rVV10 single point with band energies, 3 runs (22 atoms, spin-polarised): from 44 s (12 k-points, bands at 13 k-points) to 3.5 min (64 k-points, bands at 82 k-points) on 16 vCPUs (Intel Xeon), summing to 5.9 min.", "r²SCAN+rVV10+SOC single point with band energies (22 atoms, 12 k-points, bands at 13 k-points): 1.8 min on 16 vCPUs (Intel Xeon).", "Together these used 14 vCPU-hours."]}}